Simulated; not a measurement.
{"formula": "Pt6Cu5As", "space_group": "Immm", "property": "relaxed structure and formation energy", "method": {"name": "r²SCAN", "program": "our DFT code", "known_error": "On alloys and other crystals with few anions or none in our tests, it missed measured formation enthalpies by 0.05 eV per atom and volumes by 1.5% on average. Its competing phases and elements may have used any of our builds. Put on one zero, their energies agreed within 0.13 meV per atom in nine of ten, but about one magnetic run in fifty ended in another state."}, "notes": ["A learned potential took the relaxation's first steps, and DFT finished it. No distortion of lower symmetry was looked for, except any that an order of spins or orbitals brings, so the crystal may be unstable against one.", "The values with spin–orbit coupling rest on a further run, with no atom moved. All the others leave it out. In our tests on six compounds, our DFT code and VASP differed by 0.01 eV per atom on average in the coupling's effect on the formation energy.", "The hull is built from a list of measured and predicted phases of these elements, in the same method. Most of those were relaxed by a learned potential and then loosely by DFT, which in a few left the potential's cell as it was.", "In our tests the cohesive energies of 22 transition metals missed by 0.4 eV per atom on average, and a compound carries its elements' errors in proportion.", "The states at the Fermi level are averaged over about 0.1 eV.", "A label such as Pt1 counts that element's sites, in the structure's order.", "The formation energy is relative to fcc Pt, fcc Cu and black As (not its usual form).", "Our list of phases has no other structure of this formula, so none was compared."], "values": {"formation_energy_eV_per_atom": -0.196, "energy_above_hull_meV_per_atom": 35, "cohesive_energy_eV_per_atom": 4.9, "band_gap_eV": 0.0, "states_at_fermi_level_per_eV_per_atom": 0.37, "unenhanced_sommerfeld_coefficient_mJ_per_K2_per_mol_of_atoms": 0.87, "density_g_per_cm3": 15.73, "volume_Å3_per_atom": 13.75, "magnetic_order": "none", "formation_energy_with_spin_orbit_eV_per_atom": -0.174, "band_gap_with_spin_orbit_eV": 0.0, "states_at_fermi_level_with_spin_orbit_per_eV_per_atom": 0.39, "dimensions_of_bonding": 3, "is_polar": false, "nearest_neighbours_Å": {"Pt–Cu": 2.54, "Pt–As": 2.57}, "neighbours": {"Pt1": "2 As at 2.59 Å, 6 Cu (2 at 2.64, 2 at 2.72 and 2 at 2.75 Å) and 4 Pt at 2.79 Å", "Pt2": "7 Cu at 2.54 to 2.70 Å, 1 As at 2.57 Å and 4 Pt (2 at 2.79 and 2 at 2.84 Å)", "Cu1": "8 Pt (4 at 2.67 and 4 at 2.72 Å) and 4 Cu at 2.75 Å [cuboctahedron]", "Cu2": "8 Pt (2 at 2.64, 2 at 2.66 and 4 at 2.70 Å) and 4 Cu (2 at 2.70 and 2 at 2.75 Å) [cuboctahedron]", "Cu3": "8 Pt (2 at 2.54, 4 at 2.61 and 2 at 2.75 Å), 2 Cu at 2.70 Å and 2 As at 2.97 Å", "As": "8 Pt (4 at 2.57 and 4 at 2.59 Å) and 4 Cu at 2.97 Å"}, "lowest_mixture_of_other_formulas": [{"formula": "PtCu", "space_group": "R-3m", "share_of_atoms": 0.792, "formation_energy_eV_per_atom": -0.184, "structure_is_from": "the Materials Project"}, {"formula": "PtAs2", "space_group": "Pa-3", "share_of_atoms": 0.125, "formation_energy_eV_per_atom": -0.592, "structure_is_from": "the Materials Project"}, {"formula": "Pt3Cu", "space_group": "Cmmm", "share_of_atoms": 0.083, "formation_energy_eV_per_atom": -0.141, "structure_is_from": "Alexandria"}], "energy_above_that_mixture_meV_per_atom": 35}, "structure": {"cell": {"a": 3.987, "b": 6.989, "c": 11.845}, "sites": [["Pt", "4g", 0, 0.2642, 0], ["Pt", "8l", 0, 0.239, 0.335], ["Cu", "2b", 0, 0.5, 0.5], ["Cu", "4i", 0, 0, 0.1599], ["Cu", "4j", 0.5, 0, 0.3141], ["As", "2c", 0.5, 0.5, 0]], "relaxed_in": "r²SCAN", "before_relaxation": {"source": "a calculated one from the Alexandria database", "space_group": "Immm", "cell": {"a": 4.037, "b": 7.044, "c": 11.969}, "sites": [["Pt", "4g", 0, 0.2645, 0], ["Pt", "8l", 0, 0.2389, 0.3349], ["Cu", "2b", 0, 0.5, 0.5], ["Cu", "4i", 0, 0, 0.16], ["Cu", "4j", 0.5, 0, 0.315], ["As", "2c", 0.5, 0.5, 0]]}}, "notes_on_the_results": {"notes": ["The relaxed crystal is itself among the listed phases, one from Alexandria.", "No lower state came from starting with parallel spins."]}, "run_times": {"relaxation_and_ground_state": ["The learned potential PET-MAD, first guess at the structure, which DFT may not use (12 atoms): 14 s on 4 vCPUs (AMD EPYC).", "Our DFT code, r²SCAN single point, 2 runs (12 atoms): 23 s (540 k-points) and 74 s (72 k-points, spin-polarised) on 4 vCPUs (AMD EPYC).", "Our DFT code, r²SCAN single point (12 atoms, 225 k-points, spin-polarised, light settings): 3 s on one H100 GPU.", "Our DFT code, r²SCAN single point, 2 runs (12 atoms, 225 k-points, light settings): 7 s and 11 s (spin-polarised) on 16 vCPUs (Intel Xeon).", "Our DFT code, r²SCAN relaxation, 2 runs (12 atoms): 42 s (540 k-points, 4 steps) and 53 s (240 k-points, 6 steps) on 4 vCPUs.", "Our DFT code, r²SCAN single point with band energies (12 atoms, 300 k-points, bands at 233 k-points): 32 s on 16 vCPUs (Intel Xeon).", "Our DFT code, r²SCAN single point with density of states (12 atoms, 135 k-points, 1,080-point k-mesh for the density of states): 25 s on 4 vCPUs (AMD EPYC 9R45).", "Our DFT code, r²SCAN+SOC single point with density of states (12 atoms, 135 k-points, 1,080-point k-mesh for the density of states): 33 s on 16 vCPUs (AMD EPYC).", "Together these used 38 vCPU-minutes and 3 s of an H100."]}}